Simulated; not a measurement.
{"formula": "Ni3Cu", "space_group": "R-3m", "property": "electric field gradients and quadrupole couplings", "method": {"name": "r²SCAN", "program": "our DFT code", "known_error": "In our tests on 74 crystals, none a known magnet or with a U, 83 quadrupole couplings lay typically 10% from the measured ones, but small ones can be far off, and in four salts with nearly degenerate d orbitals Fe's Mössbauer splittings were mostly 1.6 to 3 times too large."}, "notes": ["The gradients are for atoms at rest. Vzz is the tensor's principal value of largest size. A coupling is the size of eQVzz/h, for the isotope's tabulated quadrupole moment Q (Stone, IAEA, INDC(NDS)-0833, 2021). A site's number counts its element's sites in the structure's order.", "The gradients are those of the magnetic state, whose order, uneven filling of the orbitals or slight distortion can give a site a gradient or an asymmetry that the structure's symmetry forbids. Where it makes a site's atoms differ, the largest is given. An NQR line leaves out the hyperfine field of that order, which would split it.", "The remaining notes are on the crystal's structure and ground state.", "r²SCAN can give a metal moments that are too large, or that the real one lacks, and can choose the wrong order."], "caution": "Some of these results are doubtful; see the notes after them.", "values": {"sites": {"Ni1": {"Vzz_1e21_V_per_m2": 0.4, "asymmetry": 0.0, "isotope": "61Ni", "quadrupole_coupling_size_MHz": 1.57, "highest_NQR_line_MHz": 0.786}, "Ni2": {"Vzz_1e21_V_per_m2": -1.66, "asymmetry": 0.0, "isotope": "61Ni", "quadrupole_coupling_size_MHz": 6.49, "highest_NQR_line_MHz": 3.25}, "Cu": {"Vzz_1e21_V_per_m2": -0.33, "asymmetry": 0.0, "Vzz_axis": "along c", "isotope": "63Cu", "quadrupole_coupling_size_MHz": 1.77, "highest_NQR_line_MHz": 0.883}}}, "structure": {"cell": {"a": 2.472, "c": 24.301}, "sites": [["Ni", "3a", 0, 0, 0], ["Ni", "6c", 0, 0, 0.2516], ["Cu", "3b", 0, 0, 0.5]], "relaxed_in": "r²SCAN", "starting_structure": "a calculated one from the Alexandria database"}, "ground_state": {"method": "r²SCAN", "program": "our DFT code", "energy_above_hull_meV_per_atom": 26, "magnetic_order": "ferromagnetic", "kind_of_order_is_decided_in_this_method": false}, "notes_on_the_results": {"notes": ["At Cu, a coarser mesh of k-points changes the gradient by 9%.", "By Löwdin's projections, Cu's d orbitals hold 9.77 electrons, and dxy + dx²−y² − (dxz + dyz)/2 − dz² is +0.02, with z along the axis of Vzz. These counts move charge from anions to cations, so they compare only between sites with like neighbours, and to about 0.03 electron. A positive imbalance makes Vzz more positive, but uneven p orbitals, which aren't counted, often outweigh it.", "The gradient at Ni1 and Ni2 is less sure than the known error says. In our repeats of gradients over 0.3 × 10²¹ V/m² that passed our other checks, our DFT code's and VASP's sizes differed by over a quarter at 17 of 48 sites of Ni and 12 of 44 of Ir, against 4% of all others.", "At Ni1 and Ni2, a coarser mesh of k-points may change the gradient by up to a quarter, or by 0.04 × 10²¹ V/m² where it is small.", "The remaining notes are on the crystal's structure and ground state.", "The magnetic order is undecided, since the lowest states are too close to rank with confidence."]}, "run_times": {"this_property": ["Our DFT code, r²SCAN single point with electric field gradients, 2 runs (4 atoms, spin-polarised): 47 s (11,664 k-points) and 2.3 min (27,648 k-points) on 16 vCPUs (AMD EPYC).", "Our DFT code, r²SCAN single point (4 atoms, 5,400 k-points, spin-polarised): 33 s on 16 vCPUs (AMD EPYC).", "Together these used 58 vCPU-minutes."]}}